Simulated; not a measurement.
{"series": "A molecule breaks one of a surface atom's bonds (the etchant: HF; the proton's relay: H₂O; the atom's end groups: F; the atom's bonds to the solid: 3; the kind of bond: one to the solid)", "what_changes": "the surface and its site, and where an atom has unlike bonds the one that breaks", "about": "These values are gathered from the members' own records, and the series may have further members that aren't given here. A pair of members is compared in the methods that have both. The methods disagree on it if two put it in opposite orders, each by more than any stated margin, and it's otherwise too close to tell if one is within that margin. Signs are counted likewise. A percentage is null where the mean size is within the margin. Agreement between methods doesn't show that they're right.", "quantities": [{"quantity": "the barrier from the lowest earlier minimum on the surface to the saddle, in eV", "methods_and_checks": [{"for": ["Si(100)-(2×1), with one H on each dimer atom; site 1; (*Si)₂(*SiH)SiF; bond to *Si (a back bond)", "Si(100)-(2×1), with one H on each dimer atom; site 1; (*Si)₂(*SiH)SiF; bond to *SiH (a dimer bond)", "amorphous SiO₂ with 4.1 OH per nm²; site 1; (*O)₃SiF; bond to *O (a back bond)", "amorphous SiO₂ with 4.1 OH per nm²; site 3; (*O)₃SiF; bond to *O (a back bond)", "α-cristobalite SiO₂(101) with 4.9 single silanols per nm²; site 1; (*O)₃SiF; bond to *O (a back bond)", "α-quartz SiO₂(10-10) with 7.6 vicinal silanols per nm²; site 1; (*O)₃SiF; bond to *O (a back bond)", "β-Si₃N₄(0001) with 6.0 NH₂ and 6.0 NH per nm²; site 1; (*N)₂(*NH)SiF; bond to *N (a back bond)", "β-Si₃N₄(0001) with 6.0 NH₂ and 6.0 NH per nm²; site 1; (*N)₂(*NH)SiF; bond to *NH (a back bond)", "β-Si₃N₄(0001) with 6.0 OH and 6.0 NH per nm²; site 1; (*N)₂(*NH)SiF; bond to *N (a back bond)"], "about": "Plane-wave PAW DFT on slabs in the DFT code, with no zero-point terms. A learned potential proposed the structures, r²SCAN+rVV10 converged them, and any other method is a single point on those. Where 17 saddles from the same search were set against experiments, mostly for small molecules on silicon and metals, r²SCAN+rVV10's energy from the gas was off by 0.38 eV on average (70% of their mean size), and too low in 16. Against seven measured activation energies of eliminations from silanes, halodisilanes and germanes in the gas, r²SCAN+rVV10 with zero-point terms was off by 0.18 eV on average (8%), and missed our mark on the changes between like reactions (0.28 eV off, or about 100% of their mean size). On those molecules ωB97M-V (7%) and CCSD(T) (5%) met our marks. The highest step of one atom's removal didn't predict the measured activation energies of eight whole etches of Si and SiO₂, and missed our mark. Three of those, all by halogens or their atoms, had a stage for which no path to a stable product was found, and the other five were off by 0.8 eV on average (about 80%). RPBE has no dispersion term, so can put a state that dispersion binds, as it does a large adsorbed molecule, far too high. The methods' agreement is therefore also counted without it. A value “on a cluster” is a hybrid's on the slab, corrected to the named method on a cluster that is cut from it, and so isn't independent of that hybrid's."}, {"for": ["Si(111), with one H on each top Si atom; site 1; (*Si)₃SiF; bond to *Si (a back bond)", "Si₀.₅Ge₀.₅(100)-(2×1), with one H on each dimer atom; site 1; (*Ge)₂(*SiH)GeF; bond to *Ge (a back bond)", "Si₀.₅Ge₀.₅(100)-(2×1), with one H on each dimer atom; site 1; (*Ge)₂(*SiH)GeF; bond to *SiH (a dimer bond)", "Si₀.₅Ge₀.₅(100)-(2×1), with one H on each dimer atom; site 2; (*Ge)(*GeH)(*Si)SiF; bond to *GeH (a dimer bond)", "Si₀.₅Ge₀.₅(100)-(2×1), with one H on each dimer atom; site 3; (*Si)₂(*SiH)GeF; bond to *Si (a back bond)", "Si₀.₅Ge₀.₅(100)-(2×1), with one H on each dimer atom; site 3; (*Si)₂(*SiH)GeF; bond to *SiH (a dimer bond)", "Si₀.₅Ge₀.₅(100)-(2×1), with one H on each dimer atom; site 4; (*Ge)₂(*GeH)SiF; bond to *GeH (a dimer bond)", "amorphous Si₃N₄ with 4.3 NH₂ and 4.3 NH per nm²; site 1; (*N)₃SiF; bond to *N (a back bond)"], "about": "Plane-wave PAW DFT on slabs in the DFT code, with no zero-point terms. A learned potential proposed the structures, r²SCAN+rVV10 converged them, and any other method is a single point on those. Where 17 saddles from the same search were set against experiments, mostly for small molecules on silicon and metals, r²SCAN+rVV10's energy from the gas was off by 0.38 eV on average (70% of their mean size), and too low in 16. Against seven measured activation energies of eliminations from silanes, halodisilanes and germanes in the gas, r²SCAN+rVV10 with zero-point terms was off by 0.18 eV on average (8%), and missed our mark on the changes between like reactions (0.28 eV off, or about 100% of their mean size). On those molecules ωB97M-V (7%) and CCSD(T) (5%) met our marks. The highest step of one atom's removal didn't predict the measured activation energies of eight whole etches of Si and SiO₂, and missed our mark. Three of those, all by halogens or their atoms, had a stage for which no path to a stable product was found, and the other five were off by 0.8 eV on average (about 80%). RPBE has no dispersion term, so can put a state that dispersion binds, as it does a large adsorbed molecule, far too high. The methods' agreement is therefore also counted without it."}], "members": [{"member": "Si(100)-(2×1), with one H on each dimer atom; site 1; (*Si)₂(*SiH)SiF; bond to *Si (a back bond)", "note": "Only a later part of the step has a saddle."}, {"member": "Si(100)-(2×1), with one H on each dimer atom; site 1; (*Si)₂(*SiH)SiF; bond to *SiH (a dimer bond)", "note": "Its own record lists a doubt.", "r²SCAN+rVV10": 1.09, "CCSD(T) on a cluster": 1.34, "HSE06-D3(BJ)": 1.16, "rev-vdW-DF2": 1.12, "RPBE": 1.42, "ωB97M-V": 1.21}, {"member": "Si(111), with one H on each top Si atom; site 1; (*Si)₃SiF; bond to *Si (a back bond)", "note": "Its own record lists a doubt.", "r²SCAN+rVV10": 1.84, "HSE06-D3(BJ)": 2.16, "rev-vdW-DF2": 1.83, "RPBE": 2.28, "ωB97M-V": 2.18}, {"member": "Si₀.₅Ge₀.₅(100)-(2×1), with one H on each dimer atom; site 1; (*Ge)₂(*SiH)GeF; bond to *Ge (a back bond)", "note": "Its own record lists a doubt.", "r²SCAN+rVV10": 1.57, "HSE06-D3(BJ)": 1.79, "rev-vdW-DF2": 1.53, "RPBE": 1.81, "ωB97M-V": 1.85}, {"member": "Si₀.₅Ge₀.₅(100)-(2×1), with one H on each dimer atom; site 1; (*Ge)₂(*SiH)GeF; bond to *SiH (a dimer bond)", "note": "Its own record lists a doubt.", "r²SCAN+rVV10": 1.48, "HSE06-D3(BJ)": 1.57, "rev-vdW-DF2": 1.45, "RPBE": 1.77, "ωB97M-V": 1.67}, {"member": "Si₀.₅Ge₀.₅(100)-(2×1), with one H on each dimer atom; site 2; (*Ge)(*GeH)(*Si)SiF; bond to *GeH (a dimer bond)", "note": "Only a later part of the step has a saddle."}, {"member": "Si₀.₅Ge₀.₅(100)-(2×1), with one H on each dimer atom; site 3; (*Si)₂(*SiH)GeF; bond to *Si (a back bond)", "note": "Its own record lists a doubt.", "r²SCAN+rVV10": 1.73, "HSE06-D3(BJ)": 1.97, "rev-vdW-DF2": 1.63, "RPBE": 1.95, "ωB97M-V": 2.09}, {"member": "Si₀.₅Ge₀.₅(100)-(2×1), with one H on each dimer atom; site 3; (*Si)₂(*SiH)GeF; bond to *SiH (a dimer bond)", "note": "Its own record lists a doubt.", "r²SCAN+rVV10": 1.51, "HSE06-D3(BJ)": 1.59, "rev-vdW-DF2": 1.47, "RPBE": 1.81, "ωB97M-V": 1.7}, {"member": "Si₀.₅Ge₀.₅(100)-(2×1), with one H on each dimer atom; site 4; (*Ge)₂(*GeH)SiF; bond to *GeH (a dimer bond)", "note": "Only a later part of the step has a saddle."}, {"member": "amorphous SiO₂ with 4.1 OH per nm²; site 1; (*O)₃SiF; bond to *O (a back bond)", "note": "Its own record lists a doubt. It counts from a form of the surface 0.24 eV below the prepared one.", "r²SCAN+rVV10": 0.83, "CCSD(T) on a cluster": 1.03, "HSE06-D3(BJ)": 0.91, "rev-vdW-DF2": 0.8, "RPBE": 0.96, "ωB97M-V": 0.93}, {"member": "amorphous SiO₂ with 4.1 OH per nm²; site 3; (*O)₃SiF; bond to *O (a back bond)", "note": "Its own record lists a doubt.", "r²SCAN+rVV10": 0.65, "CCSD(T) on a cluster": 0.84, "HSE06-D3(BJ)": 0.78, "rev-vdW-DF2": 0.71, "RPBE": 0.87, "ωB97M-V": 0.74}, {"member": "amorphous Si₃N₄ with 4.3 NH₂ and 4.3 NH per nm²; site 1; (*N)₃SiF; bond to *N (a back bond)", "note": "Its own record lists a doubt.", "r²SCAN+rVV10": 1.23, "HSE06-D3(BJ)": 1.34, "rev-vdW-DF2": 1.21, "RPBE": 1.32, "ωB97M-V": 1.22}, {"member": "α-cristobalite SiO₂(101) with 4.9 single silanols per nm²; site 1; (*O)₃SiF; bond to *O (a back bond)", "note": "Its own record lists a doubt.", "r²SCAN+rVV10": 1.26, "CCSD(T) on a cluster": 1.48, "HSE06-D3(BJ)": 1.47, "rev-vdW-DF2": 1.36, "RPBE": 1.84, "ωB97M-V": 1.37}, {"member": "α-quartz SiO₂(10-10) with 7.6 vicinal silanols per nm²; site 1; (*O)₃SiF; bond to *O (a back bond)", "note": "Its own record lists a doubt.", "r²SCAN+rVV10": 1.62, "CCSD(T) on a cluster": 1.82, "HSE06-D3(BJ)": 1.9, "rev-vdW-DF2": 1.77, "RPBE": 2.45, "ωB97M-V": 1.69}, {"member": "β-Si₃N₄(0001) with 6.0 NH₂ and 6.0 NH per nm²; site 1; (*N)₂(*NH)SiF; bond to *N (a back bond)", "note": "Only a later part of the step has a saddle."}, {"member": "β-Si₃N₄(0001) with 6.0 NH₂ and 6.0 NH per nm²; site 1; (*N)₂(*NH)SiF; bond to *NH (a back bond)", "note": "Its own record lists a doubt. The bond may stay as a dative one, so this is an addition across it.", "r²SCAN+rVV10": 1.49, "CCSD(T) on a cluster": 1.69, "HSE06-D3(BJ)": 1.57, "rev-vdW-DF2": 1.42, "RPBE": 1.49, "ωB97M-V": 1.62}, {"member": "β-Si₃N₄(0001) with 6.0 OH and 6.0 NH per nm²; site 1; (*N)₂(*NH)SiF; bond to *N (a back bond)", "note": "Its own record lists a doubt.", "r²SCAN+rVV10": 1.2, "CCSD(T) on a cluster": 1.43, "HSE06-D3(BJ)": 1.37, "rev-vdW-DF2": 1.2, "RPBE": 1.56, "ωB97M-V": 1.36}], "agreement": {"margin": 0.03, "all methods but CCSD(T) on a cluster and RPBE": {"on_each_member's_sign": {"agree": 13, "disagree": 0}, "on_each_pair's_order": {"agree": 67, "disagree": 2, "too_close_to_tell": 9}}, "all methods": {"on_each_member's_sign": {"agree": 13, "disagree": 0}, "on_each_pair's_order": {"agree": 60, "disagree": 7, "too_close_to_tell": 11}}, "HSE06-D3(BJ) against r²SCAN+rVV10": {"on_each_member's_sign": {"agree": 13, "disagree": 0}, "on_each_pair's_order": {"agree": 73, "disagree": 0, "too_close_to_tell": 5}, "mean_difference": 0.16, "mean_absolute_difference_as_percent_of_the_mean_size": 11.9, "mean_absolute_difference_in_changes_between_members_as_percent_of_their_mean_size": 24.6}, "rev-vdW-DF2 against r²SCAN+rVV10": {"on_each_member's_sign": {"agree": 13, "disagree": 0}, "on_each_pair's_order": {"agree": 72, "disagree": 1, "too_close_to_tell": 5}, "mean_difference": 0.0, "mean_absolute_difference_as_percent_of_the_mean_size": 3.9, "mean_absolute_difference_in_changes_between_members_as_percent_of_their_mean_size": 19.4}, "ωB97M-V against r²SCAN+rVV10": {"on_each_member's_sign": {"agree": 13, "disagree": 0}, "on_each_pair's_order": {"agree": 68, "disagree": 1, "too_close_to_tell": 9}, "mean_difference": 0.164, "mean_absolute_difference_as_percent_of_the_mean_size": 12.3, "mean_absolute_difference_in_changes_between_members_as_percent_of_their_mean_size": 30.7}, "RPBE against r²SCAN+rVV10": {"on_each_member's_sign": {"agree": 13, "disagree": 0}, "on_each_pair's_order": {"agree": 64, "disagree": 6, "too_close_to_tell": 8}, "mean_difference": 0.31, "mean_absolute_difference_as_percent_of_the_mean_size": 23.0, "mean_absolute_difference_in_changes_between_members_as_percent_of_their_mean_size": 59.8}, "CCSD(T) on a cluster against r²SCAN+rVV10": {"on_each_member's_sign": {"agree": 7, "disagree": 0}, "on_each_pair's_order": {"agree": 21, "disagree": 0}, "mean_difference": 0.213, "mean_absolute_difference_as_percent_of_the_mean_size": 18.3, "mean_absolute_difference_in_changes_between_members_as_percent_of_their_mean_size": 5.9}}}, {"quantity": "the largest rise on the whole way from the reactants to the products, any desorption included, in eV", "methods_and_checks": [{"for": ["Si(100)-(2×1), with one H on each dimer atom; site 1; (*Si)₂(*SiH)SiF; bond to *Si (a back bond)", "Si(100)-(2×1), with one H on each dimer atom; site 1; (*Si)₂(*SiH)SiF; bond to *SiH (a dimer bond)", "amorphous SiO₂ with 4.1 OH per nm²; site 1; (*O)₃SiF; bond to *O (a back bond)", "amorphous SiO₂ with 4.1 OH per nm²; site 3; (*O)₃SiF; bond to *O (a back bond)", "α-cristobalite SiO₂(101) with 4.9 single silanols per nm²; site 1; (*O)₃SiF; bond to *O (a back bond)", "α-quartz SiO₂(10-10) with 7.6 vicinal silanols per nm²; site 1; (*O)₃SiF; bond to *O (a back bond)", "β-Si₃N₄(0001) with 6.0 NH₂ and 6.0 NH per nm²; site 1; (*N)₂(*NH)SiF; bond to *N (a back bond)", "β-Si₃N₄(0001) with 6.0 NH₂ and 6.0 NH per nm²; site 1; (*N)₂(*NH)SiF; bond to *NH (a back bond)", "β-Si₃N₄(0001) with 6.0 OH and 6.0 NH per nm²; site 1; (*N)₂(*NH)SiF; bond to *N (a back bond)"], "about": "Plane-wave PAW DFT on slabs in the DFT code, with no zero-point terms. A learned potential proposed the structures, r²SCAN+rVV10 converged them, and any other method is a single point on those. Where 17 saddles from the same search were set against experiments, mostly for small molecules on silicon and metals, r²SCAN+rVV10's energy from the gas was off by 0.38 eV on average (70% of their mean size), and too low in 16. Against seven measured activation energies of eliminations from silanes, halodisilanes and germanes in the gas, r²SCAN+rVV10 with zero-point terms was off by 0.18 eV on average (8%), and missed our mark on the changes between like reactions (0.28 eV off, or about 100% of their mean size). On those molecules ωB97M-V (7%) and CCSD(T) (5%) met our marks. The highest step of one atom's removal didn't predict the measured activation energies of eight whole etches of Si and SiO₂, and missed our mark. Three of those, all by halogens or their atoms, had a stage for which no path to a stable product was found, and the other five were off by 0.8 eV on average (about 80%). RPBE has no dispersion term, so can put a state that dispersion binds, as it does a large adsorbed molecule, far too high. The methods' agreement is therefore also counted without it. A value “on a cluster” is a hybrid's on the slab, corrected to the named method on a cluster that is cut from it, and so isn't independent of that hybrid's."}, {"for": ["Si(111), with one H on each top Si atom; site 1; (*Si)₃SiF; bond to *Si (a back bond)", "Si₀.₅Ge₀.₅(100)-(2×1), with one H on each dimer atom; site 1; (*Ge)₂(*SiH)GeF; bond to *Ge (a back bond)", "Si₀.₅Ge₀.₅(100)-(2×1), with one H on each dimer atom; site 1; (*Ge)₂(*SiH)GeF; bond to *SiH (a dimer bond)", "Si₀.₅Ge₀.₅(100)-(2×1), with one H on each dimer atom; site 2; (*Ge)(*GeH)(*Si)SiF; bond to *GeH (a dimer bond)", "Si₀.₅Ge₀.₅(100)-(2×1), with one H on each dimer atom; site 3; (*Si)₂(*SiH)GeF; bond to *Si (a back bond)", "Si₀.₅Ge₀.₅(100)-(2×1), with one H on each dimer atom; site 3; (*Si)₂(*SiH)GeF; bond to *SiH (a dimer bond)", "Si₀.₅Ge₀.₅(100)-(2×1), with one H on each dimer atom; site 4; (*Ge)₂(*GeH)SiF; bond to *GeH (a dimer bond)", "amorphous Si₃N₄ with 4.3 NH₂ and 4.3 NH per nm²; site 1; (*N)₃SiF; bond to *N (a back bond)"], "about": "Plane-wave PAW DFT on slabs in the DFT code, with no zero-point terms. A learned potential proposed the structures, r²SCAN+rVV10 converged them, and any other method is a single point on those. Where 17 saddles from the same search were set against experiments, mostly for small molecules on silicon and metals, r²SCAN+rVV10's energy from the gas was off by 0.38 eV on average (70% of their mean size), and too low in 16. Against seven measured activation energies of eliminations from silanes, halodisilanes and germanes in the gas, r²SCAN+rVV10 with zero-point terms was off by 0.18 eV on average (8%), and missed our mark on the changes between like reactions (0.28 eV off, or about 100% of their mean size). On those molecules ωB97M-V (7%) and CCSD(T) (5%) met our marks. The highest step of one atom's removal didn't predict the measured activation energies of eight whole etches of Si and SiO₂, and missed our mark. Three of those, all by halogens or their atoms, had a stage for which no path to a stable product was found, and the other five were off by 0.8 eV on average (about 80%). RPBE has no dispersion term, so can put a state that dispersion binds, as it does a large adsorbed molecule, far too high. The methods' agreement is therefore also counted without it."}], "members": [{"member": "Si(100)-(2×1), with one H on each dimer atom; site 1; (*Si)₂(*SiH)SiF; bond to *Si (a back bond)", "note": "Only a later part of the step has a saddle."}, {"member": "Si(100)-(2×1), with one H on each dimer atom; site 1; (*Si)₂(*SiH)SiF; bond to *SiH (a dimer bond)", "note": "Its own record lists a doubt.", "r²SCAN+rVV10": 1.09, "CCSD(T) on a cluster": 1.34, "HSE06-D3(BJ)": 1.16, "rev-vdW-DF2": 1.12, "RPBE": 1.42, "ωB97M-V": 1.21}, {"member": "Si(111), with one H on each top Si atom; site 1; (*Si)₃SiF; bond to *Si (a back bond)", "note": "Its own record lists a doubt.", "r²SCAN+rVV10": 1.84, "HSE06-D3(BJ)": 2.16, "rev-vdW-DF2": 1.83, "RPBE": 2.28, "ωB97M-V": 2.18}, {"member": "Si₀.₅Ge₀.₅(100)-(2×1), with one H on each dimer atom; site 1; (*Ge)₂(*SiH)GeF; bond to *Ge (a back bond)", "note": "Its own record lists a doubt.", "r²SCAN+rVV10": 1.57, "HSE06-D3(BJ)": 1.79, "rev-vdW-DF2": 1.53, "RPBE": 1.81, "ωB97M-V": 1.85}, {"member": "Si₀.₅Ge₀.₅(100)-(2×1), with one H on each dimer atom; site 1; (*Ge)₂(*SiH)GeF; bond to *SiH (a dimer bond)", "note": "Its own record lists a doubt.", "r²SCAN+rVV10": 1.48, "HSE06-D3(BJ)": 1.57, "rev-vdW-DF2": 1.45, "RPBE": 1.77, "ωB97M-V": 1.67}, {"member": "Si₀.₅Ge₀.₅(100)-(2×1), with one H on each dimer atom; site 2; (*Ge)(*GeH)(*Si)SiF; bond to *GeH (a dimer bond)", "note": "Only a later part of the step has a saddle."}, {"member": "Si₀.₅Ge₀.₅(100)-(2×1), with one H on each dimer atom; site 3; (*Si)₂(*SiH)GeF; bond to *Si (a back bond)", "note": "Its own record lists a doubt.", "r²SCAN+rVV10": 1.73, "HSE06-D3(BJ)": 1.97, "rev-vdW-DF2": 1.63, "RPBE": 1.95, "ωB97M-V": 2.09}, {"member": "Si₀.₅Ge₀.₅(100)-(2×1), with one H on each dimer atom; site 3; (*Si)₂(*SiH)GeF; bond to *SiH (a dimer bond)", "note": "Its own record lists a doubt.", "r²SCAN+rVV10": 1.51, "HSE06-D3(BJ)": 1.59, "rev-vdW-DF2": 1.47, "RPBE": 1.81, "ωB97M-V": 1.7}, {"member": "Si₀.₅Ge₀.₅(100)-(2×1), with one H on each dimer atom; site 4; (*Ge)₂(*GeH)SiF; bond to *GeH (a dimer bond)", "note": "Only a later part of the step has a saddle."}, {"member": "amorphous SiO₂ with 4.1 OH per nm²; site 1; (*O)₃SiF; bond to *O (a back bond)", "note": "Its own record lists a doubt. It counts from a form of the surface 0.24 eV below the prepared one.", "r²SCAN+rVV10": 0.83, "CCSD(T) on a cluster": 1.03, "HSE06-D3(BJ)": 0.91, "rev-vdW-DF2": 0.8, "RPBE": 0.96, "ωB97M-V": 0.93}, {"member": "amorphous SiO₂ with 4.1 OH per nm²; site 3; (*O)₃SiF; bond to *O (a back bond)", "note": "Its own record lists a doubt.", "r²SCAN+rVV10": 0.65, "CCSD(T) on a cluster": 0.84, "HSE06-D3(BJ)": 0.78, "rev-vdW-DF2": 0.71, "RPBE": 0.87, "ωB97M-V": 0.74}, {"member": "amorphous Si₃N₄ with 4.3 NH₂ and 4.3 NH per nm²; site 1; (*N)₃SiF; bond to *N (a back bond)", "note": "Its own record lists a doubt.", "r²SCAN+rVV10": 1.23, "HSE06-D3(BJ)": 1.34, "rev-vdW-DF2": 1.21, "RPBE": 1.32, "ωB97M-V": 1.22}, {"member": "α-cristobalite SiO₂(101) with 4.9 single silanols per nm²; site 1; (*O)₃SiF; bond to *O (a back bond)", "note": "Its own record lists a doubt. It includes the relay's own desorption. In r²SCAN+rVV10 its surface after the step lies 0.55 eV above the lowest product found, so a better way to the gas may need up to that much less.", "r²SCAN+rVV10": 1.41, "CCSD(T) on a cluster": 1.48, "HSE06-D3(BJ)": 1.48, "rev-vdW-DF2": 1.46, "RPBE": 1.84, "ωB97M-V": 1.37}, {"member": "α-quartz SiO₂(10-10) with 7.6 vicinal silanols per nm²; site 1; (*O)₃SiF; bond to *O (a back bond)", "note": "Its own record lists a doubt.", "r²SCAN+rVV10": 1.62, "CCSD(T) on a cluster": 1.82, "HSE06-D3(BJ)": 1.9, "rev-vdW-DF2": 1.77, "RPBE": 2.45, "ωB97M-V": 1.69}, {"member": "β-Si₃N₄(0001) with 6.0 NH₂ and 6.0 NH per nm²; site 1; (*N)₂(*NH)SiF; bond to *N (a back bond)", "note": "Only a later part of the step has a saddle."}, {"member": "β-Si₃N₄(0001) with 6.0 NH₂ and 6.0 NH per nm²; site 1; (*N)₂(*NH)SiF; bond to *NH (a back bond)", "note": "Its own record lists a doubt. The bond may stay as a dative one, so this is an addition across it.", "r²SCAN+rVV10": 1.5, "CCSD(T) on a cluster": 1.69, "HSE06-D3(BJ)": 1.57, "rev-vdW-DF2": 1.47, "RPBE": 1.49, "ωB97M-V": 1.62}, {"member": "β-Si₃N₄(0001) with 6.0 OH and 6.0 NH per nm²; site 1; (*N)₂(*NH)SiF; bond to *N (a back bond)", "note": "Its own record lists a doubt.", "r²SCAN+rVV10": 1.2, "CCSD(T) on a cluster": 1.43, "HSE06-D3(BJ)": 1.37, "rev-vdW-DF2": 1.2, "RPBE": 1.56, "ωB97M-V": 1.36}], "agreement": {"margin": 0.03, "all methods but CCSD(T) on a cluster and RPBE": {"on_each_member's_sign": {"agree": 13, "disagree": 0}, "on_each_pair's_order": {"agree": 65, "disagree": 2, "too_close_to_tell": 11}}, "all methods": {"on_each_member's_sign": {"agree": 13, "disagree": 0}, "on_each_pair's_order": {"agree": 61, "disagree": 7, "too_close_to_tell": 10}}, "HSE06-D3(BJ) against r²SCAN+rVV10": {"on_each_member's_sign": {"agree": 13, "disagree": 0}, "on_each_pair's_order": {"agree": 74, "disagree": 0, "too_close_to_tell": 4}, "mean_difference": 0.148, "mean_absolute_difference_as_percent_of_the_mean_size": 10.9, "mean_absolute_difference_in_changes_between_members_as_percent_of_their_mean_size": 24.9}, "rev-vdW-DF2 against r²SCAN+rVV10": {"on_each_member's_sign": {"agree": 13, "disagree": 0}, "on_each_pair's_order": {"agree": 70, "disagree": 1, "too_close_to_tell": 7}, "mean_difference": -0.000769, "mean_absolute_difference_as_percent_of_the_mean_size": 3.3, "mean_absolute_difference_in_changes_between_members_as_percent_of_their_mean_size": 16.9}, "ωB97M-V against r²SCAN+rVV10": {"on_each_member's_sign": {"agree": 13, "disagree": 0}, "on_each_pair's_order": {"agree": 69, "disagree": 1, "too_close_to_tell": 8}, "mean_difference": 0.152, "mean_absolute_difference_as_percent_of_the_mean_size": 11.7, "mean_absolute_difference_in_changes_between_members_as_percent_of_their_mean_size": 35.5}, "RPBE against r²SCAN+rVV10": {"on_each_member's_sign": {"agree": 13, "disagree": 0}, "on_each_pair's_order": {"agree": 65, "disagree": 6, "too_close_to_tell": 7}, "mean_difference": 0.298, "mean_absolute_difference_as_percent_of_the_mean_size": 22.0, "mean_absolute_difference_in_changes_between_members_as_percent_of_their_mean_size": 56.0}, "CCSD(T) on a cluster against r²SCAN+rVV10": {"on_each_member's_sign": {"agree": 7, "disagree": 0}, "on_each_pair's_order": {"agree": 21, "disagree": 0}, "mean_difference": 0.19, "mean_absolute_difference_as_percent_of_the_mean_size": 16.0, "mean_absolute_difference_in_changes_between_members_as_percent_of_their_mean_size": 13.8}}}, {"quantity": "the saddle's energy from the gas, in eV", "methods_and_checks": [{"for": ["Si(100)-(2×1), with one H on each dimer atom; site 1; (*Si)₂(*SiH)SiF; bond to *Si (a back bond)", "Si(100)-(2×1), with one H on each dimer atom; site 1; (*Si)₂(*SiH)SiF; bond to *SiH (a dimer bond)", "amorphous SiO₂ with 4.1 OH per nm²; site 1; (*O)₃SiF; bond to *O (a back bond)", "amorphous SiO₂ with 4.1 OH per nm²; site 3; (*O)₃SiF; bond to *O (a back bond)", "α-cristobalite SiO₂(101) with 4.9 single silanols per nm²; site 1; (*O)₃SiF; bond to *O (a back bond)", "α-quartz SiO₂(10-10) with 7.6 vicinal silanols per nm²; site 1; (*O)₃SiF; bond to *O (a back bond)", "β-Si₃N₄(0001) with 6.0 NH₂ and 6.0 NH per nm²; site 1; (*N)₂(*NH)SiF; bond to *N (a back bond)", "β-Si₃N₄(0001) with 6.0 NH₂ and 6.0 NH per nm²; site 1; (*N)₂(*NH)SiF; bond to *NH (a back bond)", "β-Si₃N₄(0001) with 6.0 OH and 6.0 NH per nm²; site 1; (*N)₂(*NH)SiF; bond to *N (a back bond)"], "about": "Plane-wave PAW DFT on slabs in the DFT code, with no zero-point terms. A learned potential proposed the structures, r²SCAN+rVV10 converged them, and any other method is a single point on those. Where 17 saddles from the same search were set against experiments, mostly for small molecules on silicon and metals, r²SCAN+rVV10's energy from the gas was off by 0.38 eV on average (70% of their mean size), and too low in 16. Against seven measured activation energies of eliminations from silanes, halodisilanes and germanes in the gas, r²SCAN+rVV10 with zero-point terms was off by 0.18 eV on average (8%), and missed our mark on the changes between like reactions (0.28 eV off, or about 100% of their mean size). On those molecules ωB97M-V (7%) and CCSD(T) (5%) met our marks. The highest step of one atom's removal didn't predict the measured activation energies of eight whole etches of Si and SiO₂, and missed our mark. Three of those, all by halogens or their atoms, had a stage for which no path to a stable product was found, and the other five were off by 0.8 eV on average (about 80%). RPBE has no dispersion term, so can put a state that dispersion binds, as it does a large adsorbed molecule, far too high. The methods' agreement is therefore also counted without it. A value “on a cluster” is a hybrid's on the slab, corrected to the named method on a cluster that is cut from it, and so isn't independent of that hybrid's."}, {"for": ["Si(111), with one H on each top Si atom; site 1; (*Si)₃SiF; bond to *Si (a back bond)", "Si₀.₅Ge₀.₅(100)-(2×1), with one H on each dimer atom; site 1; (*Ge)₂(*SiH)GeF; bond to *Ge (a back bond)", "Si₀.₅Ge₀.₅(100)-(2×1), with one H on each dimer atom; site 1; (*Ge)₂(*SiH)GeF; bond to *SiH (a dimer bond)", "Si₀.₅Ge₀.₅(100)-(2×1), with one H on each dimer atom; site 2; (*Ge)(*GeH)(*Si)SiF; bond to *GeH (a dimer bond)", "Si₀.₅Ge₀.₅(100)-(2×1), with one H on each dimer atom; site 3; (*Si)₂(*SiH)GeF; bond to *Si (a back bond)", "Si₀.₅Ge₀.₅(100)-(2×1), with one H on each dimer atom; site 3; (*Si)₂(*SiH)GeF; bond to *SiH (a dimer bond)", "Si₀.₅Ge₀.₅(100)-(2×1), with one H on each dimer atom; site 4; (*Ge)₂(*GeH)SiF; bond to *GeH (a dimer bond)", "amorphous Si₃N₄ with 4.3 NH₂ and 4.3 NH per nm²; site 1; (*N)₃SiF; bond to *N (a back bond)"], "about": "Plane-wave PAW DFT on slabs in the DFT code, with no zero-point terms. A learned potential proposed the structures, r²SCAN+rVV10 converged them, and any other method is a single point on those. Where 17 saddles from the same search were set against experiments, mostly for small molecules on silicon and metals, r²SCAN+rVV10's energy from the gas was off by 0.38 eV on average (70% of their mean size), and too low in 16. Against seven measured activation energies of eliminations from silanes, halodisilanes and germanes in the gas, r²SCAN+rVV10 with zero-point terms was off by 0.18 eV on average (8%), and missed our mark on the changes between like reactions (0.28 eV off, or about 100% of their mean size). On those molecules ωB97M-V (7%) and CCSD(T) (5%) met our marks. The highest step of one atom's removal didn't predict the measured activation energies of eight whole etches of Si and SiO₂, and missed our mark. Three of those, all by halogens or their atoms, had a stage for which no path to a stable product was found, and the other five were off by 0.8 eV on average (about 80%). RPBE has no dispersion term, so can put a state that dispersion binds, as it does a large adsorbed molecule, far too high. The methods' agreement is therefore also counted without it."}], "members": [{"member": "Si(100)-(2×1), with one H on each dimer atom; site 1; (*Si)₂(*SiH)SiF; bond to *Si (a back bond)", "note": "Only a later part of the step has a saddle."}, {"member": "Si(100)-(2×1), with one H on each dimer atom; site 1; (*Si)₂(*SiH)SiF; bond to *SiH (a dimer bond)", "note": "Its own record lists a doubt.", "r²SCAN+rVV10": 0.17, "CCSD(T) on a cluster": 0.53, "HSE06-D3(BJ)": 0.34, "rev-vdW-DF2": 0.29, "RPBE": 1.14, "ωB97M-V": 0.35}, {"member": "Si(111), with one H on each top Si atom; site 1; (*Si)₃SiF; bond to *Si (a back bond)", "note": "Its own record lists a doubt.", "r²SCAN+rVV10": 1.02, "HSE06-D3(BJ)": 1.4, "rev-vdW-DF2": 1.07, "RPBE": 1.93, "ωB97M-V": 1.42}, {"member": "Si₀.₅Ge₀.₅(100)-(2×1), with one H on each dimer atom; site 1; (*Ge)₂(*SiH)GeF; bond to *Ge (a back bond)", "note": "Its own record lists a doubt.", "r²SCAN+rVV10": 0.51, "HSE06-D3(BJ)": 0.84, "rev-vdW-DF2": 0.56, "RPBE": 1.39, "ωB97M-V": 0.86}, {"member": "Si₀.₅Ge₀.₅(100)-(2×1), with one H on each dimer atom; site 1; (*Ge)₂(*SiH)GeF; bond to *SiH (a dimer bond)", "note": "Its own record lists a doubt.", "r²SCAN+rVV10": 0.48, "HSE06-D3(BJ)": 0.68, "rev-vdW-DF2": 0.54, "RPBE": 1.35, "ωB97M-V": 0.75}, {"member": "Si₀.₅Ge₀.₅(100)-(2×1), with one H on each dimer atom; site 2; (*Ge)(*GeH)(*Si)SiF; bond to *GeH (a dimer bond)", "note": "Only a later part of the step has a saddle."}, {"member": "Si₀.₅Ge₀.₅(100)-(2×1), with one H on each dimer atom; site 3; (*Si)₂(*SiH)GeF; bond to *Si (a back bond)", "note": "Its own record lists a doubt.", "r²SCAN+rVV10": 0.68, "HSE06-D3(BJ)": 1.03, "rev-vdW-DF2": 0.67, "RPBE": 1.57, "ωB97M-V": 1.09}, {"member": "Si₀.₅Ge₀.₅(100)-(2×1), with one H on each dimer atom; site 3; (*Si)₂(*SiH)GeF; bond to *SiH (a dimer bond)", "note": "Its own record lists a doubt.", "r²SCAN+rVV10": 0.52, "HSE06-D3(BJ)": 0.72, "rev-vdW-DF2": 0.57, "RPBE": 1.4, "ωB97M-V": 0.79}, {"member": "Si₀.₅Ge₀.₅(100)-(2×1), with one H on each dimer atom; site 4; (*Ge)₂(*GeH)SiF; bond to *GeH (a dimer bond)", "note": "Only a later part of the step has a saddle."}, {"member": "amorphous SiO₂ with 4.1 OH per nm²; site 1; (*O)₃SiF; bond to *O (a back bond)", "note": "Its own record lists a doubt. It counts from a form of the surface 0.24 eV below the prepared one.", "r²SCAN+rVV10": -0.44, "CCSD(T) on a cluster": -0.13, "HSE06-D3(BJ)": -0.21, "rev-vdW-DF2": -0.33, "RPBE": 0.53, "ωB97M-V": -0.26}, {"member": "amorphous SiO₂ with 4.1 OH per nm²; site 3; (*O)₃SiF; bond to *O (a back bond)", "note": "Its own record lists a doubt.", "r²SCAN+rVV10": -0.7, "CCSD(T) on a cluster": -0.34, "HSE06-D3(BJ)": -0.49, "rev-vdW-DF2": -0.59, "RPBE": 0.12, "ωB97M-V": -0.47}, {"member": "amorphous Si₃N₄ with 4.3 NH₂ and 4.3 NH per nm²; site 1; (*N)₃SiF; bond to *N (a back bond)", "note": "Its own record lists a doubt.", "r²SCAN+rVV10": -0.31, "HSE06-D3(BJ)": -0.13, "rev-vdW-DF2": -0.24, "RPBE": 0.48, "ωB97M-V": -0.15}, {"member": "α-cristobalite SiO₂(101) with 4.9 single silanols per nm²; site 1; (*O)₃SiF; bond to *O (a back bond)", "note": "Its own record lists a doubt.", "r²SCAN+rVV10": -0.07, "CCSD(T) on a cluster": 0.32, "HSE06-D3(BJ)": 0.21, "rev-vdW-DF2": 0.11, "RPBE": 1.08, "ωB97M-V": 0.18}, {"member": "α-quartz SiO₂(10-10) with 7.6 vicinal silanols per nm²; site 1; (*O)₃SiF; bond to *O (a back bond)", "note": "Its own record lists a doubt.", "r²SCAN+rVV10": 0.18, "CCSD(T) on a cluster": 0.61, "HSE06-D3(BJ)": 0.54, "rev-vdW-DF2": 0.41, "RPBE": 1.65, "ωB97M-V": 0.43}, {"member": "β-Si₃N₄(0001) with 6.0 NH₂ and 6.0 NH per nm²; site 1; (*N)₂(*NH)SiF; bond to *N (a back bond)", "note": "Only a later part of the step has a saddle."}, {"member": "β-Si₃N₄(0001) with 6.0 NH₂ and 6.0 NH per nm²; site 1; (*N)₂(*NH)SiF; bond to *NH (a back bond)", "note": "Its own record lists a doubt. The bond may stay as a dative one, so this is an addition across it.", "r²SCAN+rVV10": 0.06, "CCSD(T) on a cluster": 0.49, "HSE06-D3(BJ)": 0.26, "rev-vdW-DF2": 0.14, "RPBE": 0.89, "ωB97M-V": 0.39}, {"member": "β-Si₃N₄(0001) with 6.0 OH and 6.0 NH per nm²; site 1; (*N)₂(*NH)SiF; bond to *N (a back bond)", "note": "Its own record lists a doubt.", "r²SCAN+rVV10": 0.01, "CCSD(T) on a cluster": 0.42, "HSE06-D3(BJ)": 0.28, "rev-vdW-DF2": 0.12, "RPBE": 1.02, "ωB97M-V": 0.29}], "agreement": {"margin": 0.03, "all methods but CCSD(T) on a cluster and RPBE": {"on_each_member's_sign": {"agree": 11, "disagree": 1, "too_close_to_tell": 1}, "on_each_pair's_order": {"agree": 70, "disagree": 1, "too_close_to_tell": 7}}, "all methods": {"on_each_member's_sign": {"agree": 8, "disagree": 4, "too_close_to_tell": 1}, "on_each_pair's_order": {"agree": 65, "disagree": 9, "too_close_to_tell": 4}}, "HSE06-D3(BJ) against r²SCAN+rVV10": {"on_each_member's_sign": {"agree": 11, "disagree": 1, "too_close_to_tell": 1}, "on_each_pair's_order": {"agree": 74, "disagree": 0, "too_close_to_tell": 4}, "mean_difference": 0.258, "mean_absolute_difference_as_percent_of_the_mean_size": 65.2, "mean_absolute_difference_in_changes_between_members_as_percent_of_their_mean_size": 15.3}, "rev-vdW-DF2 against r²SCAN+rVV10": {"on_each_member's_sign": {"agree": 11, "disagree": 1, "too_close_to_tell": 1}, "on_each_pair's_order": {"agree": 71, "disagree": 0, "too_close_to_tell": 7}, "mean_difference": 0.0931, "mean_absolute_difference_as_percent_of_the_mean_size": 23.9, "mean_absolute_difference_in_changes_between_members_as_percent_of_their_mean_size": 12.2}, "ωB97M-V against r²SCAN+rVV10": {"on_each_member's_sign": {"agree": 11, "disagree": 1, "too_close_to_tell": 1}, "on_each_pair's_order": {"agree": 74, "disagree": 1, "too_close_to_tell": 3}, "mean_difference": 0.274, "mean_absolute_difference_as_percent_of_the_mean_size": 69.1, "mean_absolute_difference_in_changes_between_members_as_percent_of_their_mean_size": 16.6}, "RPBE against r²SCAN+rVV10": {"on_each_member's_sign": {"agree": 8, "disagree": 4, "too_close_to_tell": 1}, "on_each_pair's_order": {"agree": 67, "disagree": 8, "too_close_to_tell": 3}, "mean_difference": 0.957, "mean_absolute_difference_as_percent_of_the_mean_size": 241.6, "mean_absolute_difference_in_changes_between_members_as_percent_of_their_mean_size": 31.6}, "CCSD(T) on a cluster against r²SCAN+rVV10": {"on_each_member's_sign": {"agree": 5, "disagree": 1, "too_close_to_tell": 1}, "on_each_pair's_order": {"agree": 20, "disagree": 0, "too_close_to_tell": 1}, "mean_difference": 0.384, "mean_absolute_difference_as_percent_of_the_mean_size": 165.0, "mean_absolute_difference_in_changes_between_members_as_percent_of_their_mean_size": 13.8}}}, {"quantity": "the adsorption energy, in eV", "methods_and_checks": [{"for": ["Si(100)-(2×1), with one H on each dimer atom; site 1; (*Si)₂(*SiH)SiF; bond to *Si (a back bond)", "Si(100)-(2×1), with one H on each dimer atom; site 1; (*Si)₂(*SiH)SiF; bond to *SiH (a dimer bond)", "amorphous SiO₂ with 4.1 OH per nm²; site 1; (*O)₃SiF; bond to *O (a back bond)", "amorphous SiO₂ with 4.1 OH per nm²; site 3; (*O)₃SiF; bond to *O (a back bond)", "α-cristobalite SiO₂(101) with 4.9 single silanols per nm²; site 1; (*O)₃SiF; bond to *O (a back bond)", "α-quartz SiO₂(10-10) with 7.6 vicinal silanols per nm²; site 1; (*O)₃SiF; bond to *O (a back bond)", "β-Si₃N₄(0001) with 6.0 NH₂ and 6.0 NH per nm²; site 1; (*N)₂(*NH)SiF; bond to *N (a back bond)", "β-Si₃N₄(0001) with 6.0 NH₂ and 6.0 NH per nm²; site 1; (*N)₂(*NH)SiF; bond to *NH (a back bond)", "β-Si₃N₄(0001) with 6.0 OH and 6.0 NH per nm²; site 1; (*N)₂(*NH)SiF; bond to *N (a back bond)"], "about": "Plane-wave PAW DFT on slabs in the DFT code, with no zero-point terms. A learned potential proposed the structures, r²SCAN+rVV10 converged them, and any other method is a single point on those. Where 17 saddles from the same search were set against experiments, mostly for small molecules on silicon and metals, r²SCAN+rVV10's energy from the gas was off by 0.38 eV on average (70% of their mean size), and too low in 16. Against seven measured activation energies of eliminations from silanes, halodisilanes and germanes in the gas, r²SCAN+rVV10 with zero-point terms was off by 0.18 eV on average (8%), and missed our mark on the changes between like reactions (0.28 eV off, or about 100% of their mean size). On those molecules ωB97M-V (7%) and CCSD(T) (5%) met our marks. The highest step of one atom's removal didn't predict the measured activation energies of eight whole etches of Si and SiO₂, and missed our mark. Three of those, all by halogens or their atoms, had a stage for which no path to a stable product was found, and the other five were off by 0.8 eV on average (about 80%). RPBE has no dispersion term, so can put a state that dispersion binds, as it does a large adsorbed molecule, far too high. The methods' agreement is therefore also counted without it. A value “on a cluster” is a hybrid's on the slab, corrected to the named method on a cluster that is cut from it, and so isn't independent of that hybrid's."}, {"for": ["Si(111), with one H on each top Si atom; site 1; (*Si)₃SiF; bond to *Si (a back bond)", "Si₀.₅Ge₀.₅(100)-(2×1), with one H on each dimer atom; site 1; (*Ge)₂(*SiH)GeF; bond to *Ge (a back bond)", "Si₀.₅Ge₀.₅(100)-(2×1), with one H on each dimer atom; site 1; (*Ge)₂(*SiH)GeF; bond to *SiH (a dimer bond)", "Si₀.₅Ge₀.₅(100)-(2×1), with one H on each dimer atom; site 2; (*Ge)(*GeH)(*Si)SiF; bond to *GeH (a dimer bond)", "Si₀.₅Ge₀.₅(100)-(2×1), with one H on each dimer atom; site 3; (*Si)₂(*SiH)GeF; bond to *Si (a back bond)", "Si₀.₅Ge₀.₅(100)-(2×1), with one H on each dimer atom; site 3; (*Si)₂(*SiH)GeF; bond to *SiH (a dimer bond)", "Si₀.₅Ge₀.₅(100)-(2×1), with one H on each dimer atom; site 4; (*Ge)₂(*GeH)SiF; bond to *GeH (a dimer bond)", "amorphous Si₃N₄ with 4.3 NH₂ and 4.3 NH per nm²; site 1; (*N)₃SiF; bond to *N (a back bond)"], "about": "Plane-wave PAW DFT on slabs in the DFT code, with no zero-point terms. A learned potential proposed the structures, r²SCAN+rVV10 converged them, and any other method is a single point on those. Where 17 saddles from the same search were set against experiments, mostly for small molecules on silicon and metals, r²SCAN+rVV10's energy from the gas was off by 0.38 eV on average (70% of their mean size), and too low in 16. Against seven measured activation energies of eliminations from silanes, halodisilanes and germanes in the gas, r²SCAN+rVV10 with zero-point terms was off by 0.18 eV on average (8%), and missed our mark on the changes between like reactions (0.28 eV off, or about 100% of their mean size). On those molecules ωB97M-V (7%) and CCSD(T) (5%) met our marks. The highest step of one atom's removal didn't predict the measured activation energies of eight whole etches of Si and SiO₂, and missed our mark. Three of those, all by halogens or their atoms, had a stage for which no path to a stable product was found, and the other five were off by 0.8 eV on average (about 80%). RPBE has no dispersion term, so can put a state that dispersion binds, as it does a large adsorbed molecule, far too high. The methods' agreement is therefore also counted without it."}], "members": [{"member": "Si(100)-(2×1), with one H on each dimer atom; site 1; (*Si)₂(*SiH)SiF; bond to *Si (a back bond)", "note": "Its own record lists a doubt. Its path starts with one bond already parted, for which no saddle was located.", "r²SCAN+rVV10": -0.91, "CCSD(T) on a cluster": -0.8, "HSE06-D3(BJ)": -0.81, "rev-vdW-DF2": -0.83, "RPBE": -0.28, "ωB97M-V": -0.86}, {"member": "Si(100)-(2×1), with one H on each dimer atom; site 1; (*Si)₂(*SiH)SiF; bond to *SiH (a dimer bond)", "note": "Its own record lists a doubt.", "r²SCAN+rVV10": -0.91, "CCSD(T) on a cluster": -0.81, "HSE06-D3(BJ)": -0.81, "rev-vdW-DF2": -0.83, "RPBE": -0.28, "ωB97M-V": -0.86}, {"member": "Si(111), with one H on each top Si atom; site 1; (*Si)₃SiF; bond to *Si (a back bond)", "note": "Its own record lists a doubt.", "r²SCAN+rVV10": -0.81, "HSE06-D3(BJ)": -0.76, "rev-vdW-DF2": -0.76, "RPBE": -0.35, "ωB97M-V": -0.76}, {"member": "Si₀.₅Ge₀.₅(100)-(2×1), with one H on each dimer atom; site 1; (*Ge)₂(*SiH)GeF; bond to *Ge (a back bond)", "note": "Its own record lists a doubt.", "r²SCAN+rVV10": -1.06, "HSE06-D3(BJ)": -0.95, "rev-vdW-DF2": -0.97, "RPBE": -0.42, "ωB97M-V": -1.0}, {"member": "Si₀.₅Ge₀.₅(100)-(2×1), with one H on each dimer atom; site 1; (*Ge)₂(*SiH)GeF; bond to *SiH (a dimer bond)", "note": "Its own record lists a doubt.", "r²SCAN+rVV10": -1.0, "HSE06-D3(BJ)": -0.89, "rev-vdW-DF2": -0.91, "RPBE": -0.42, "ωB97M-V": -0.92}, {"member": "Si₀.₅Ge₀.₅(100)-(2×1), with one H on each dimer atom; site 2; (*Ge)(*GeH)(*Si)SiF; bond to *GeH (a dimer bond)", "note": "Its own record lists a doubt. Its path starts with one bond already parted, for which no saddle was located.", "r²SCAN+rVV10": -0.9, "HSE06-D3(BJ)": -0.79, "rev-vdW-DF2": -0.79, "RPBE": -0.25, "ωB97M-V": -0.85}, {"member": "Si₀.₅Ge₀.₅(100)-(2×1), with one H on each dimer atom; site 3; (*Si)₂(*SiH)GeF; bond to *Si (a back bond)", "note": "Its own record lists a doubt.", "r²SCAN+rVV10": -1.06, "HSE06-D3(BJ)": -0.94, "rev-vdW-DF2": -0.96, "RPBE": -0.38, "ωB97M-V": -1.0}, {"member": "Si₀.₅Ge₀.₅(100)-(2×1), with one H on each dimer atom; site 3; (*Si)₂(*SiH)GeF; bond to *SiH (a dimer bond)", "note": "Its own record lists a doubt.", "r²SCAN+rVV10": -0.99, "HSE06-D3(BJ)": -0.87, "rev-vdW-DF2": -0.9, "RPBE": -0.41, "ωB97M-V": -0.92}, {"member": "Si₀.₅Ge₀.₅(100)-(2×1), with one H on each dimer atom; site 4; (*Ge)₂(*GeH)SiF; bond to *GeH (a dimer bond)", "note": "Its own record lists a doubt. Its path starts with one bond already parted, for which no saddle was located.", "r²SCAN+rVV10": -0.9, "HSE06-D3(BJ)": -0.79, "rev-vdW-DF2": -0.8, "RPBE": -0.27, "ωB97M-V": -0.84}, {"member": "amorphous SiO₂ with 4.1 OH per nm²; site 1; (*O)₃SiF; bond to *O (a back bond)", "note": "Its own record lists a doubt. It counts from a form of the surface 0.24 eV below the prepared one.", "r²SCAN+rVV10": -1.28, "CCSD(T) on a cluster": -1.16, "HSE06-D3(BJ)": -1.13, "rev-vdW-DF2": -1.13, "RPBE": -0.43, "ωB97M-V": -1.19}, {"member": "amorphous SiO₂ with 4.1 OH per nm²; site 3; (*O)₃SiF; bond to *O (a back bond)", "note": "Its own record lists a doubt.", "r²SCAN+rVV10": -1.34, "CCSD(T) on a cluster": -1.18, "HSE06-D3(BJ)": -1.27, "rev-vdW-DF2": -1.29, "RPBE": -0.75, "ωB97M-V": -1.21}, {"member": "amorphous Si₃N₄ with 4.3 NH₂ and 4.3 NH per nm²; site 1; (*N)₃SiF; bond to *N (a back bond)", "note": "Its own record lists a doubt.", "r²SCAN+rVV10": -1.53, "HSE06-D3(BJ)": -1.47, "rev-vdW-DF2": -1.45, "RPBE": -0.84, "ωB97M-V": -1.37}, {"member": "α-cristobalite SiO₂(101) with 4.9 single silanols per nm²; site 1; (*O)₃SiF; bond to *O (a back bond)", "note": "Its own record lists a doubt.", "r²SCAN+rVV10": -1.33, "CCSD(T) on a cluster": -1.15, "HSE06-D3(BJ)": -1.26, "rev-vdW-DF2": -1.25, "RPBE": -0.76, "ωB97M-V": -1.19}, {"member": "α-quartz SiO₂(10-10) with 7.6 vicinal silanols per nm²; site 1; (*O)₃SiF; bond to *O (a back bond)", "note": "Its own record lists a doubt.", "r²SCAN+rVV10": -1.44, "CCSD(T) on a cluster": -1.22, "HSE06-D3(BJ)": -1.35, "rev-vdW-DF2": -1.36, "RPBE": -0.8, "ωB97M-V": -1.26}, {"member": "β-Si₃N₄(0001) with 6.0 NH₂ and 6.0 NH per nm²; site 1; (*N)₂(*NH)SiF; bond to *N (a back bond)", "note": "Its own record lists a doubt. Its path starts with one bond already parted, for which no saddle was located.", "r²SCAN+rVV10": -1.44, "CCSD(T) on a cluster": -1.18, "HSE06-D3(BJ)": -1.31, "rev-vdW-DF2": -1.29, "RPBE": -0.6, "ωB97M-V": -1.23}, {"member": "β-Si₃N₄(0001) with 6.0 NH₂ and 6.0 NH per nm²; site 1; (*N)₂(*NH)SiF; bond to *NH (a back bond)", "note": "Its own record lists a doubt. The bond may stay as a dative one, so this is an addition across it.", "r²SCAN+rVV10": -1.44, "CCSD(T) on a cluster": -1.2, "HSE06-D3(BJ)": -1.31, "rev-vdW-DF2": -1.29, "RPBE": -0.6, "ωB97M-V": -1.23}, {"member": "β-Si₃N₄(0001) with 6.0 OH and 6.0 NH per nm²; site 1; (*N)₂(*NH)SiF; bond to *N (a back bond)", "note": "Its own record lists a doubt.", "r²SCAN+rVV10": -1.2, "CCSD(T) on a cluster": -1.01, "HSE06-D3(BJ)": -1.09, "rev-vdW-DF2": -1.08, "RPBE": -0.54, "ωB97M-V": -1.08}], "agreement": {"margin": 0.03, "all methods but CCSD(T) on a cluster and RPBE": {"on_each_member's_sign": {"agree": 17, "disagree": 0}, "on_each_pair's_order": {"agree": 118, "disagree": 0, "too_close_to_tell": 18}}, "all methods": {"on_each_member's_sign": {"agree": 17, "disagree": 0}, "on_each_pair's_order": {"agree": 104, "disagree": 10, "too_close_to_tell": 22}}, "HSE06-D3(BJ) against r²SCAN+rVV10": {"on_each_member's_sign": {"agree": 17, "disagree": 0}, "on_each_pair's_order": {"agree": 122, "disagree": 0, "too_close_to_tell": 14}, "mean_difference": 0.102, "mean_absolute_difference_as_percent_of_the_mean_size": 8.9, "mean_absolute_difference_in_changes_between_members_as_percent_of_their_mean_size": 11.0}, "rev-vdW-DF2 against r²SCAN+rVV10": {"on_each_member's_sign": {"agree": 17, "disagree": 0}, "on_each_pair's_order": {"agree": 121, "disagree": 0, "too_close_to_tell": 15}, "mean_difference": 0.0971, "mean_absolute_difference_as_percent_of_the_mean_size": 8.4, "mean_absolute_difference_in_changes_between_members_as_percent_of_their_mean_size": 12.4}, "ωB97M-V against r²SCAN+rVV10": {"on_each_member's_sign": {"agree": 17, "disagree": 0}, "on_each_pair's_order": {"agree": 120, "disagree": 0, "too_close_to_tell": 16}, "mean_difference": 0.104, "mean_absolute_difference_as_percent_of_the_mean_size": 9.1, "mean_absolute_difference_in_changes_between_members_as_percent_of_their_mean_size": 23.3}, "RPBE against r²SCAN+rVV10": {"on_each_member's_sign": {"agree": 17, "disagree": 0}, "on_each_pair's_order": {"agree": 107, "disagree": 10, "too_close_to_tell": 19}, "mean_difference": 0.656, "mean_absolute_difference_as_percent_of_the_mean_size": 57.1, "mean_absolute_difference_in_changes_between_members_as_percent_of_their_mean_size": 40.4}, "CCSD(T) on a cluster against r²SCAN+rVV10": {"on_each_member's_sign": {"agree": 9, "disagree": 0}, "on_each_pair's_order": {"agree": 25, "disagree": 0, "too_close_to_tell": 11}, "mean_difference": 0.176, "mean_absolute_difference_as_percent_of_the_mean_size": 14.0, "mean_absolute_difference_in_changes_between_members_as_percent_of_their_mean_size": 29.6}}}, {"quantity": "the reaction energy, in eV", "methods_and_checks": [{"for": ["Si(100)-(2×1), with one H on each dimer atom; site 1; (*Si)₂(*SiH)SiF; bond to *Si (a back bond)", "Si(100)-(2×1), with one H on each dimer atom; site 1; (*Si)₂(*SiH)SiF; bond to *SiH (a dimer bond)", "amorphous SiO₂ with 4.1 OH per nm²; site 1; (*O)₃SiF; bond to *O (a back bond)", "amorphous SiO₂ with 4.1 OH per nm²; site 3; (*O)₃SiF; bond to *O (a back bond)", "α-cristobalite SiO₂(101) with 4.9 single silanols per nm²; site 1; (*O)₃SiF; bond to *O (a back bond)", "α-quartz SiO₂(10-10) with 7.6 vicinal silanols per nm²; site 1; (*O)₃SiF; bond to *O (a back bond)", "β-Si₃N₄(0001) with 6.0 NH₂ and 6.0 NH per nm²; site 1; (*N)₂(*NH)SiF; bond to *N (a back bond)", "β-Si₃N₄(0001) with 6.0 NH₂ and 6.0 NH per nm²; site 1; (*N)₂(*NH)SiF; bond to *NH (a back bond)", "β-Si₃N₄(0001) with 6.0 OH and 6.0 NH per nm²; site 1; (*N)₂(*NH)SiF; bond to *N (a back bond)"], "about": "Plane-wave PAW DFT on slabs in the DFT code, with no zero-point terms. A learned potential proposed the structures, r²SCAN+rVV10 converged them, and any other method is a single point on those. Where 17 saddles from the same search were set against experiments, mostly for small molecules on silicon and metals, r²SCAN+rVV10's energy from the gas was off by 0.38 eV on average (70% of their mean size), and too low in 16. Against seven measured activation energies of eliminations from silanes, halodisilanes and germanes in the gas, r²SCAN+rVV10 with zero-point terms was off by 0.18 eV on average (8%), and missed our mark on the changes between like reactions (0.28 eV off, or about 100% of their mean size). On those molecules ωB97M-V (7%) and CCSD(T) (5%) met our marks. The highest step of one atom's removal didn't predict the measured activation energies of eight whole etches of Si and SiO₂, and missed our mark. Three of those, all by halogens or their atoms, had a stage for which no path to a stable product was found, and the other five were off by 0.8 eV on average (about 80%). RPBE has no dispersion term, so can put a state that dispersion binds, as it does a large adsorbed molecule, far too high. The methods' agreement is therefore also counted without it. A value “on a cluster” is a hybrid's on the slab, corrected to the named method on a cluster that is cut from it, and so isn't independent of that hybrid's."}, {"for": ["Si(111), with one H on each top Si atom; site 1; (*Si)₃SiF; bond to *Si (a back bond)", "Si₀.₅Ge₀.₅(100)-(2×1), with one H on each dimer atom; site 1; (*Ge)₂(*SiH)GeF; bond to *Ge (a back bond)", "Si₀.₅Ge₀.₅(100)-(2×1), with one H on each dimer atom; site 1; (*Ge)₂(*SiH)GeF; bond to *SiH (a dimer bond)", "Si₀.₅Ge₀.₅(100)-(2×1), with one H on each dimer atom; site 2; (*Ge)(*GeH)(*Si)SiF; bond to *GeH (a dimer bond)", "Si₀.₅Ge₀.₅(100)-(2×1), with one H on each dimer atom; site 3; (*Si)₂(*SiH)GeF; bond to *Si (a back bond)", "Si₀.₅Ge₀.₅(100)-(2×1), with one H on each dimer atom; site 3; (*Si)₂(*SiH)GeF; bond to *SiH (a dimer bond)", "Si₀.₅Ge₀.₅(100)-(2×1), with one H on each dimer atom; site 4; (*Ge)₂(*GeH)SiF; bond to *GeH (a dimer bond)", "amorphous Si₃N₄ with 4.3 NH₂ and 4.3 NH per nm²; site 1; (*N)₃SiF; bond to *N (a back bond)"], "about": "Plane-wave PAW DFT on slabs in the DFT code, with no zero-point terms. A learned potential proposed the structures, r²SCAN+rVV10 converged them, and any other method is a single point on those. Where 17 saddles from the same search were set against experiments, mostly for small molecules on silicon and metals, r²SCAN+rVV10's energy from the gas was off by 0.38 eV on average (70% of their mean size), and too low in 16. Against seven measured activation energies of eliminations from silanes, halodisilanes and germanes in the gas, r²SCAN+rVV10 with zero-point terms was off by 0.18 eV on average (8%), and missed our mark on the changes between like reactions (0.28 eV off, or about 100% of their mean size). On those molecules ωB97M-V (7%) and CCSD(T) (5%) met our marks. The highest step of one atom's removal didn't predict the measured activation energies of eight whole etches of Si and SiO₂, and missed our mark. Three of those, all by halogens or their atoms, had a stage for which no path to a stable product was found, and the other five were off by 0.8 eV on average (about 80%). RPBE has no dispersion term, so can put a state that dispersion binds, as it does a large adsorbed molecule, far too high. The methods' agreement is therefore also counted without it."}], "members": [{"member": "Si(100)-(2×1), with one H on each dimer atom; site 1; (*Si)₂(*SiH)SiF; bond to *Si (a back bond)", "note": "Its own record lists a doubt.", "r²SCAN+rVV10": -0.87, "CCSD(T) on a cluster": -0.79, "HSE06-D3(BJ)": -0.64, "rev-vdW-DF2": -0.74, "RPBE": -0.33, "ωB97M-V": -0.89}, {"member": "Si(100)-(2×1), with one H on each dimer atom; site 1; (*Si)₂(*SiH)SiF; bond to *SiH (a dimer bond)", "note": "Its own record lists a doubt.", "r²SCAN+rVV10": -1.59, "CCSD(T) on a cluster": -1.57, "HSE06-D3(BJ)": -1.38, "rev-vdW-DF2": -1.43, "RPBE": -0.97, "ωB97M-V": -1.64}, {"member": "Si(111), with one H on each top Si atom; site 1; (*Si)₃SiF; bond to *Si (a back bond)", "note": "Its own record lists a doubt.", "r²SCAN+rVV10": -0.63, "HSE06-D3(BJ)": -0.41, "rev-vdW-DF2": -0.49, "RPBE": -0.03, "ωB97M-V": -0.65}, {"member": "Si₀.₅Ge₀.₅(100)-(2×1), with one H on each dimer atom; site 1; (*Ge)₂(*SiH)GeF; bond to *Ge (a back bond)", "note": "Its own record lists a doubt.", "r²SCAN+rVV10": -0.07, "HSE06-D3(BJ)": 0.16, "rev-vdW-DF2": 0.02, "RPBE": 0.35, "ωB97M-V": -0.02}, {"member": "Si₀.₅Ge₀.₅(100)-(2×1), with one H on each dimer atom; site 1; (*Ge)₂(*SiH)GeF; bond to *SiH (a dimer bond)", "note": "Its own record lists a doubt.", "r²SCAN+rVV10": -0.82, "HSE06-D3(BJ)": -0.62, "rev-vdW-DF2": -0.69, "RPBE": -0.28, "ωB97M-V": -0.85}, {"member": "Si₀.₅Ge₀.₅(100)-(2×1), with one H on each dimer atom; site 2; (*Ge)(*GeH)(*Si)SiF; bond to *GeH (a dimer bond)", "note": "Its own record lists a doubt.", "r²SCAN+rVV10": -1.53, "HSE06-D3(BJ)": -1.34, "rev-vdW-DF2": -1.35, "RPBE": -0.93, "ωB97M-V": -1.57}, {"member": "Si₀.₅Ge₀.₅(100)-(2×1), with one H on each dimer atom; site 3; (*Si)₂(*SiH)GeF; bond to *Si (a back bond)", "note": "Its own record lists a doubt.", "r²SCAN+rVV10": -0.15, "HSE06-D3(BJ)": 0.09, "rev-vdW-DF2": -0.06, "RPBE": 0.29, "ωB97M-V": -0.12}, {"member": "Si₀.₅Ge₀.₅(100)-(2×1), with one H on each dimer atom; site 3; (*Si)₂(*SiH)GeF; bond to *SiH (a dimer bond)", "note": "Its own record lists a doubt.", "r²SCAN+rVV10": -0.77, "HSE06-D3(BJ)": -0.57, "rev-vdW-DF2": -0.64, "RPBE": -0.23, "ωB97M-V": -0.8}, {"member": "Si₀.₅Ge₀.₅(100)-(2×1), with one H on each dimer atom; site 4; (*Ge)₂(*GeH)SiF; bond to *GeH (a dimer bond)", "note": "Its own record lists a doubt.", "r²SCAN+rVV10": -1.48, "HSE06-D3(BJ)": -1.28, "rev-vdW-DF2": -1.29, "RPBE": -0.87, "ωB97M-V": -1.52}, {"member": "amorphous SiO₂ with 4.1 OH per nm²; site 1; (*O)₃SiF; bond to *O (a back bond)", "note": "Its own record lists a doubt. It counts from a form of the surface 0.24 eV below the prepared one.", "r²SCAN+rVV10": -1.38, "CCSD(T) on a cluster": -1.32, "HSE06-D3(BJ)": -1.3, "rev-vdW-DF2": -1.3, "RPBE": -1.24, "ωB97M-V": -1.32}, {"member": "amorphous SiO₂ with 4.1 OH per nm²; site 3; (*O)₃SiF; bond to *O (a back bond)", "note": "Its own record lists a doubt. It's to the lowest product found, which is at another bond or site than the path. The path's own is -1.13 eV in r²SCAN+rVV10.", "r²SCAN+rVV10": -1.66, "CCSD(T) on a cluster": -1.59, "HSE06-D3(BJ)": -1.54, "rev-vdW-DF2": -1.52, "RPBE": -1.3, "ωB97M-V": -1.61}, {"member": "amorphous Si₃N₄ with 4.3 NH₂ and 4.3 NH per nm²; site 1; (*N)₃SiF; bond to *N (a back bond)", "note": "Its own record lists a doubt. It's to the lowest product found, which is at another bond or site than the path. The path's own is -0.50 eV in r²SCAN+rVV10.", "r²SCAN+rVV10": -2.09, "HSE06-D3(BJ)": -1.93, "rev-vdW-DF2": -1.86, "RPBE": -1.57, "ωB97M-V": -2.03}, {"member": "α-cristobalite SiO₂(101) with 4.9 single silanols per nm²; site 1; (*O)₃SiF; bond to *O (a back bond)", "note": "Its own record lists a doubt. It's to the lowest product found, which is at another bond or site than the path. The path's own is +0.08 eV in r²SCAN+rVV10.", "r²SCAN+rVV10": -0.47, "CCSD(T) on a cluster": -0.36, "HSE06-D3(BJ)": -0.32, "rev-vdW-DF2": -0.36, "RPBE": -0.06, "ωB97M-V": -0.42}, {"member": "α-quartz SiO₂(10-10) with 7.6 vicinal silanols per nm²; site 1; (*O)₃SiF; bond to *O (a back bond)", "note": "Its own record lists a doubt. It's to the lowest product found, which is at another bond or site than the path. The path's own is +0.00 eV in r²SCAN+rVV10.", "r²SCAN+rVV10": -0.42, "CCSD(T) on a cluster": -0.31, "HSE06-D3(BJ)": -0.27, "rev-vdW-DF2": -0.31, "RPBE": -0.09, "ωB97M-V": -0.33}, {"member": "β-Si₃N₄(0001) with 6.0 NH₂ and 6.0 NH per nm²; site 1; (*N)₂(*NH)SiF; bond to *N (a back bond)", "note": "Its own record lists a doubt. It's to the lowest product found, which is at another bond or site than the path. The path's own is +0.02 eV in r²SCAN+rVV10.", "r²SCAN+rVV10": -0.34, "CCSD(T) on a cluster": -0.2, "HSE06-D3(BJ)": -0.13, "rev-vdW-DF2": -0.18, "RPBE": 0.13, "ωB97M-V": -0.24}, {"member": "β-Si₃N₄(0001) with 6.0 NH₂ and 6.0 NH per nm²; site 1; (*N)₂(*NH)SiF; bond to *NH (a back bond)", "note": "Its own record lists a doubt. The bond may stay as a dative one, so this is an addition across it.", "r²SCAN+rVV10": 0.07, "CCSD(T) on a cluster": 0.28, "HSE06-D3(BJ)": 0.22, "rev-vdW-DF2": 0.18, "RPBE": 0.68, "ωB97M-V": 0.22}, {"member": "β-Si₃N₄(0001) with 6.0 OH and 6.0 NH per nm²; site 1; (*N)₂(*NH)SiF; bond to *N (a back bond)", "note": "Its own record lists a doubt. It's to the lowest product found, which is at another bond or site than the path. The path's own is -0.14 eV in r²SCAN+rVV10.", "r²SCAN+rVV10": -0.3, "CCSD(T) on a cluster": -0.15, "HSE06-D3(BJ)": -0.12, "rev-vdW-DF2": -0.16, "RPBE": 0.12, "ωB97M-V": -0.17}], "agreement": {"margin": 0.03, "all methods but CCSD(T) on a cluster and RPBE": {"on_each_member's_sign": {"agree": 15, "disagree": 2}, "on_each_pair's_order": {"agree": 132, "disagree": 0, "too_close_to_tell": 4}}, "all methods": {"on_each_member's_sign": {"agree": 12, "disagree": 4, "too_close_to_tell": 1}, "on_each_pair's_order": {"agree": 127, "disagree": 4, "too_close_to_tell": 5}}, "HSE06-D3(BJ) against r²SCAN+rVV10": {"on_each_member's_sign": {"agree": 15, "disagree": 2}, "on_each_pair's_order": {"agree": 133, "disagree": 0, "too_close_to_tell": 3}, "mean_difference": 0.184, "mean_absolute_difference_as_percent_of_the_mean_size": 21.3, "mean_absolute_difference_in_changes_between_members_as_percent_of_their_mean_size": 6.4}, "rev-vdW-DF2 against r²SCAN+rVV10": {"on_each_member's_sign": {"agree": 16, "disagree": 0, "too_close_to_tell": 1}, "on_each_pair's_order": {"agree": 134, "disagree": 0, "too_close_to_tell": 2}, "mean_difference": 0.136, "mean_absolute_difference_as_percent_of_the_mean_size": 15.8, "mean_absolute_difference_in_changes_between_members_as_percent_of_their_mean_size": 5.8}, "ωB97M-V against r²SCAN+rVV10": {"on_each_member's_sign": {"agree": 16, "disagree": 0, "too_close_to_tell": 1}, "on_each_pair's_order": {"agree": 135, "disagree": 0, "too_close_to_tell": 1}, "mean_difference": 0.0318, "mean_absolute_difference_as_percent_of_the_mean_size": 6.8, "mean_absolute_difference_in_changes_between_members_as_percent_of_their_mean_size": 9.7}, "RPBE against r²SCAN+rVV10": {"on_each_member's_sign": {"agree": 12, "disagree": 4, "too_close_to_tell": 1}, "on_each_pair's_order": {"agree": 129, "disagree": 4, "too_close_to_tell": 3}, "mean_difference": 0.481, "mean_absolute_difference_as_percent_of_the_mean_size": 55.8, "mean_absolute_difference_in_changes_between_members_as_percent_of_their_mean_size": 18.6}, "CCSD(T) on a cluster against r²SCAN+rVV10": {"on_each_member's_sign": {"agree": 9, "disagree": 0}, "on_each_pair's_order": {"agree": 35, "disagree": 0, "too_close_to_tell": 1}, "mean_difference": 0.106, "mean_absolute_difference_as_percent_of_the_mean_size": 13.4, "mean_absolute_difference_in_changes_between_members_as_percent_of_their_mean_size": 9.0}}}]}